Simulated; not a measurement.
{"formula": "NiU3O10", "space_group": "P-1", "property": "infrared spectrum", "method": {"name": "r²SCAN+U (U = 2.4 eV on Ni and 1 eV on uranium), from the harmonic vibrations at Γ and the Born charges, with those charges from Berry phases, and with the electronic permittivity in HSE06", "program": "dft", "known_error": "In our tests of r²SCAN on 200 measured infrared and Raman lines of 41 crystals, half of the frequencies were within 1.6% and nine in ten within 7%, soft ones worst, but no intensity was compared with a measurement; none of those tests was on a magnet."}, "notes": ["By symmetry, the optical modes are 18Ag, seen in Raman spectra alone; and 21Au, seen in infrared spectra alone.", "Only a few kinds of bond are examined in naming a mode's motion, so it may also stretch others.", "The lines are at their harmonic, transverse frequencies. Stability away from Γ wasn't calculated. Intensities are areas, averaged over directions and for a mole of the formula as it's written. A relative one has the largest as 100, and is null where symmetry forbids the line. Only the main shares of the kinetic energy are given.", "The values leave out spin–orbit coupling.", "The remaining notes are on the crystal's structure and ground state.", "In our tests on oxides of divalent Mn or Ni, the gap in r²SCAN with a U was mostly too narrow, by up to 1.8 eV.", "With spin–orbit coupling a gap in r²SCAN+U is usually too narrow, so it needn't be nearer the real one than the gap without.", "r²SCAN+U can choose the wrong magnetic order, or give one to a crystal that really has none."], "caution": "Some of these results are doubtful; see the notes after them.", "structure": {"cell": {"a": 5.497, "b": 5.554, "c": 7.569, "alpha": 70.76, "beta": 70.64, "gamma": 73.11}, "sites": [["Ni", "1a", 0, 0, 0], ["U", "1b", 0, 0, 0.5], ["U", "2i", 0.4717, 0.5526, 0.2265], ["O", "2i", 0.0881, 0.9196, 0.2524], ["O", "2i", 0.2265, 0.3334, 0.3513], ["O", "2i", 0.2869, 0.2356, 0.8715], ["O", "2i", 0.3088, 0.69, 0.9628], ["O", "2i", 0.3212, 0.7153, 0.531]], "relaxed_in": "r²SCAN+U (U = 2.4 eV on Ni and 1 eV on uranium)", "starting_structure": "a calculated one from the Open Quantum Materials Database"}, "values": {"infrared_active_lines": 21, "strongest_line_cm-1": 721, "its_intensity_km_per_mol": 2811, "total_intensity_km_per_mol": 15549, "highest_polar_longitudinal_frequency_cm-1": 925, "lines": [{"frequency_cm-1": 86, "symmetry": "Ag", "relative_intensity": null, "raman_active": true, "kinetic_energy": "O 78%, U 22%"}, {"frequency_cm-1": 102, "symmetry": "Ag", "relative_intensity": null, "raman_active": true, "kinetic_energy": "U 71%, O 29%"}, {"frequency_cm-1": 115, "symmetry": "Au", "relative_intensity": 4, "raman_active": false, "kinetic_energy": "U 85%"}, {"frequency_cm-1": 125, "symmetry": "Ag", "relative_intensity": null, "raman_active": true, "kinetic_energy": "U 67%, O 33%"}, {"frequency_cm-1": 128, "symmetry": "Au", "relative_intensity": 0, "raman_active": false, "kinetic_energy": "O 54%, U 34%"}, {"frequency_cm-1": 147, "symmetry": "Au", "relative_intensity": 6, "raman_active": false, "kinetic_energy": "U 52%, O 39%"}, {"frequency_cm-1": 149, "symmetry": "Ag", "relative_intensity": null, "raman_active": true, "kinetic_energy": "U 51%, O 49%"}, {"frequency_cm-1": 155, "symmetry": "Au", "relative_intensity": 2, "raman_active": false, "kinetic_energy": "O 59%, U 40%"}, {"frequency_cm-1": 165, "symmetry": "Au", "relative_intensity": 4, "raman_active": false, "kinetic_energy": "Ni 73%, O 21%"}, {"frequency_cm-1": 189, "symmetry": "Au", "relative_intensity": 10, "raman_active": false, "kinetic_energy": "O 54%, U 38%"}, {"frequency_cm-1": 192, "symmetry": "Ag", "relative_intensity": null, "raman_active": true, "kinetic_energy": "O 75%, U 25%"}, {"frequency_cm-1": 205, "symmetry": "Ag", "relative_intensity": null, "raman_active": true, "kinetic_energy": "O 77%, U 23%"}, {"frequency_cm-1": 218, "symmetry": "Au", "relative_intensity": 1, "raman_active": false, "kinetic_energy": "Ni 77%"}, {"frequency_cm-1": 220, "symmetry": "Ag", "relative_intensity": null, "raman_active": true, "kinetic_energy": "O 93%"}, {"frequency_cm-1": 236, "symmetry": "Au", "relative_intensity": 11, "raman_active": false, "kinetic_energy": "O 77%, U 18%"}, {"frequency_cm-1": 240, "symmetry": "Au", "relative_intensity": 10, "raman_active": false, "kinetic_energy": "O 79%"}, {"frequency_cm-1": 255, "symmetry": "Au", "relative_intensity": 14, "raman_active": false, "kinetic_energy": "O 60%, Ni 31%"}, {"frequency_cm-1": 255, "symmetry": "Ag", "relative_intensity": null, "raman_active": true, "kinetic_energy": "O 97%"}, {"frequency_cm-1": 263, "symmetry": "Au", "relative_intensity": 7, "raman_active": false, "kinetic_energy": "O 81%, Ni 17%"}, {"frequency_cm-1": 269, "symmetry": "Ag", "relative_intensity": null, "raman_active": true, "kinetic_energy": "O 97%"}, {"frequency_cm-1": 280, "symmetry": "Au", "relative_intensity": 7, "raman_active": false, "kinetic_energy": "O 84%"}, {"frequency_cm-1": 290, "symmetry": "Ag", "relative_intensity": null, "raman_active": true, "kinetic_energy": "O 96%"}, {"frequency_cm-1": 292, "symmetry": "Au", "relative_intensity": 26, "raman_active": false, "kinetic_energy": "O 84%"}, {"frequency_cm-1": 306, "symmetry": "Ag", "relative_intensity": null, "raman_active": true, "kinetic_energy": "O 89%"}, {"frequency_cm-1": 319, "symmetry": "Au", "relative_intensity": 4, "raman_active": false, "kinetic_energy": "O 95%"}, {"frequency_cm-1": 321, "symmetry": "Ag", "relative_intensity": null, "raman_active": true, "kinetic_energy": "O 100%"}, {"frequency_cm-1": 357, "symmetry": "Au", "relative_intensity": 38, "raman_active": false, "kinetic_energy": "O 90%"}, {"frequency_cm-1": 385, "symmetry": "Ag", "relative_intensity": null, "raman_active": true, "kinetic_energy": "O 100%"}, {"frequency_cm-1": 404, "symmetry": "Au", "relative_intensity": 49, "raman_active": false, "kinetic_energy": "O 83%"}, {"frequency_cm-1": 482, "symmetry": "Au", "relative_intensity": 50, "raman_active": false, "kinetic_energy": "O 96%", "motion": "stretches U–O"}, {"frequency_cm-1": 492, "symmetry": "Ag", "relative_intensity": null, "raman_active": true, "kinetic_energy": "O 99%", "motion": "stretches U–O"}, {"frequency_cm-1": 525, "symmetry": "Ag", "relative_intensity": null, "raman_active": true, "kinetic_energy": "O 99%", "motion": "stretches U–O"}, {"frequency_cm-1": 527, "symmetry": "Au", "relative_intensity": 80, "raman_active": false, "kinetic_energy": "O 92%", "motion": "stretches U–O"}, {"frequency_cm-1": 647, "symmetry": "Ag", "relative_intensity": null, "raman_active": true, "kinetic_energy": "O 95%", "motion": "stretches U–O"}, {"frequency_cm-1": 676, "symmetry": "Au", "relative_intensity": 76, "raman_active": false, "kinetic_energy": "O 94%", "motion": "stretches U–O"}, {"frequency_cm-1": 721, "symmetry": "Au", "relative_intensity": 100, "raman_active": false, "kinetic_energy": "O 92%", "motion": "stretches U–O"}, {"frequency_cm-1": 779, "symmetry": "Au", "relative_intensity": 51, "raman_active": false, "kinetic_energy": "O 94%", "motion": "stretches U–O"}, {"frequency_cm-1": 789, "symmetry": "Ag", "relative_intensity": null, "raman_active": true, "kinetic_energy": "O 98%", "motion": "stretches U–O"}, {"frequency_cm-1": 835, "symmetry": "Ag", "relative_intensity": null, "raman_active": true, "kinetic_energy": "O 95%", "motion": "stretches U–O"}]}, "ground_state": {"method": "r²SCAN+U", "program": "dft", "energy_above_hull_meV_per_atom": 0, "magnetic_order": "antiferromagnetic"}, "notes_on_the_results": {"notes": ["The field's k-mesh was a little too coarse. So HSE06's response is corrected by half of the change that PBEsol+U shows from that mesh to a converged one, since HSE06's electronic permittivity changed by about that share in our tests. Uncorrected, the mean electronic permittivity is 4.37. In our tests HSE06's electronic permittivity was 5% below the measured one in MnO, and 7 to 25% below PBEsol+U's in four oxides.", "The Born charges, as means over directions and each element's atoms, are 2.66 for Ni, 6.38 for U and −2.18 for O. A line's dipole needn't follow from the mean Born charges, since their principal values run from 5.07 to 8.06 for U and from −5.41 to −0.65 for O."]}, "run_times": {"this_property": ["r²SCAN+U finite-difference Γ-point phonons with their ground state (28 atoms, 48 k-points, spin-polarised): 2.0 h on 16 vCPUs (AMD EPYC).", "r²SCAN+U single point with Berry-phase polarisation, 43 runs (28 atoms, 72 k-points, spin-polarised): 3.8 to 7.1 min each on 16 vCPUs (AMD EPYC), summing to 3.7 h.", "HSE06 single point (28 atoms, 12 k-points, spin-polarised): 7.1 min on 16 vCPUs (AMD EPYC).", "HSE06 DFPT permittivity and Born charges with their ground state (28 atoms, 12 k-points, spin-polarised): 39 min on 32 vCPUs (AMD EPYC).", "PBEsol+U single point, 2 runs (28 atoms, spin-polarised): 32 s (24 k-points) and 96 s (105 k-points) on 16 vCPUs (AMD EPYC).", "PBEsol+U single point with band energies, 3 runs (28 atoms, 105 k-points, spin-polarised): from 84 s (bands at 15 k-points) to 2.3 min (bands at 109 k-points) on 16 vCPUs (AMD EPYC), summing to 5.8 min.", "PBEsol+U DFPT permittivity and Born charges with their ground state (28 atoms, 12 k-points, spin-polarised): 2.9 min on 16 vCPUs (AMD EPYC).", "PBEsol+U DFPT permittivity and Born charges with their ground state (28 atoms, 48 k-points, 192-point k-mesh for the field's response in a reduced basis, spin-polarised): 13 min on 32 vCPUs (AMD EPYC).", "Together these used 123 vCPU-hours."]}}